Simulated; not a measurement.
{"film": "amorphous In–Ga–Zn oxide (In:Ga:Zn = 1:3:2)", "defect": "one added Cl", "series": "Added Cl atoms in amorphous In–Ga–Zn oxide (In:Ga:Zn = 1:3:2), from site to site", "method": "Plane-wave PAW DFT in our DFT code, at the one k-point (¼, ¼, ¼) and at the film's own fixed lattice. r²SCAN found the structures, with the middle of a smooth cutoff at 330 eV in the searches and then at 540 eV. HSE06, DD-PBE0 and HISS are single points at those structures, at 510 eV. DD-PBE0 has 1/ε∞ = 0.294 of exact exchange, by the film's calculated ε∞, and HISS is a double range-separated hybrid. An even number of electrons was relaxed without spin, and then tested for a lower magnetic state in r²SCAN, but not in the hybrids. \"HSE06, relaxed\" is no single point, but has each structure converged again in HSE06. At each charge DFT relaxed starting structures about the site. Where a first round of those gave a form of the wanted sort, with an even number of electrons, a learned potential proposed more. The lowest form of that sort was taken, which needn't be the lowest in the cell. Where hops were searched, it then settled, step by step, into any lower minimum that it reaches with its charge kept, either over less than 0.2 eV or, if that minimum is no hop away, by a way no higher than its lowest hop. The film wasn't annealed about it. Only the ion Cl⁻ was searched, between the film's atoms or in the place of an O that it pushes out. The first starts lay within about 3.5 Å of the chosen O, and were followed wherever they relaxed to. A formation energy has the Fermi level at the same method's conduction edge, counts Cl from ½Cl₂ at rest, and has Kumagai and Oba's correction for a charge's images. The edges are from a 2×2×2 mesh through Γ. Electrons that spread over more than a quarter of the atoms are the band's, and give no value. Atoms' charges and spins, lengths and harmonic wavenumbers are r²SCAN's, the last with all but the defect's own atoms held. A free energy adds the ideal gases, those atoms' modes and an O₂'s spin states, less the chosen O's three modes for each O of the film that those atoms include or replace, and no other change in the film's vibrations or edges. To see whether the glass itself had relaxed, each of r²SCAN's forms was undone and relaxed, which can miss a gain. A form one hop away wasn't, and may include one. It's the end of a hop that was recorded, and others may end lower. In, Ga and Zn count as bonded to O, F or N within 2.65, 2.35 and 2.5 Å, and to Cl within 0.35 more. Two anions are bonded within 2.1 Å, or 2.3 with Cl. A metal's count of O leaves out an added O₂. Its bond to O is broken or made if it passes that length by 0.15 Å on both sides. Coordinates are in Å from the middle of the defect's anions, or from the O that has most of a lone hole, as are a form's distances to the chosen site and to other forms. The film's change leaves out any atom that is added or taken out, with its bonds.", "film's_making": "The film is modelled by 8 cubic, periodic and stoichiometric cells of 168 atoms, with no surface and no hydrogen of their own. A learned potential cooled each from a melt, at 10 K/ps from 1,900 to 700 K, at no pressure. r²SCAN relaxed the cells to zero pressure, though a cube keeps a shear stress of about 1 GPa, and aged them: it put a vacancy (neutral, and +2) or a proton at each O, or a hydride beside each metal atom, relaxed, undid that and relaxed again, and kept any form that was over 0.04 eV lower with no O–O or metal–metal bond. A wider search can still find lower ones. A sputtered or ALD film isn't made so, and its structure may differ.", "known_errors": "At 30 sites of ten such defects in three compositions, r²SCAN's search was repeated with up to twice the starts and other random shakes. Of their 55 forms, 51 kept their energy within 0.05 eV. The other four differed by 0.3 to 0.5 eV (20 to 35% of r²SCAN's mean gap), two each way, so a search can miss a lower form. In cells four times as large, relaxed again in r²SCAN at the lower cutoff and with no new search, 55 formation energies moved by 0.13 eV, and 39 levels by 0.12 (root mean squares; both about 9% of that gap). Those of charged added O, of two holes and of two trapped electrons moved by up to 0.5. At the same structures, 16 r²SCAN levels differed in VASP by 0.04 eV, and 47 formation energies by 0.08 (root mean squares; 3 and 6% of that gap).", "lab_check": "No energy or level of this defect in an amorphous film was compared with a measurement, so those and their trends with composition are unchecked. In crystals, the enthalpies of making ZnCl₂, GaCl₃ and InCl₃ from their metals' oxides and Cl₂, with O₂ given off, were compared with measured ones, at 298 K and with r²SCAN's harmonic modes. HSE06's were 0.06 eV off for each Cl (a root mean square; 25% of these small enthalpies), within our bar of 0.2 eV, r²SCAN's 28%, DD-PBE0's 24% and HISS's 9%. HSE06's changes between metals were off by 12% of the measured changes, within our bar of 50%. None has dispersion, which would lower these open crystals, so errors may cancel there. HSE06's gap of amorphous InGaZnO₄ is 21% under measured ones, and DD-PBE0's and HISS's are 8 to 9% over.", "cell": {"atoms": "In12 Ga36 Zn24 O96", "side_Å": 12.82, "film's_density_g/cm³": 5.48}, "site": "cell 1, site 145, an O that was chosen at random, apart from its cell's others", "cell's_gap_eV": {"r²SCAN": 1.62, "HSE06": 2.77, "DD-PBE0": 3.9, "HISS": 3.68, "HSE06, relaxed": 2.83}, "calculated_static_permittivity_in_the_correction": 11.3, "charges": [{"charge": "−1", "starting_structures": "45", "it_is": "a chloride ion", "its_anions": [{"atom": "Cl", "its_metals_(and_how_many_O_each_has)": "Ga at 2.39 Å (4 O), Zn at 2.49 Å (4 O), Zn at 2.64 Å (4 O)", "Bader_charge_e": -0.67}], "from_the_chosen_site_Å": 3.18, "film's_change": {"furthest_move": "O by 0.42 Å"}, "atoms_within_3.5_Å_xyz": "Cl 0.00 0.00 0.00; Ga 2.29 0.50 0.48; Zn -1.27 -1.60 -1.42; Zn 0.26 2.46 -0.92; O 1.53 2.30 0.52; O 2.38 -1.47 0.79; O 0.04 -0.77 -2.87; O -2.86 -0.73 -0.38; O -0.06 -2.93 -0.56; O -1.63 2.00 -1.50; O 1.28 0.45 2.71; Ga 1.76 -2.60 -0.57; O -1.59 -0.39 2.77; Zn -0.92 0.94 -2.99; Zn -2.66 -1.30 1.43; Zn 1.95 0.08 -2.69; O -1.39 2.65 1.47; In 0.55 2.36 2.43; O 3.11 0.79 -1.24; Ga 0.09 -0.73 3.39; O 0.81 1.96 -2.76", "its_own_atoms'_wavenumbers_cm⁻¹": [273, 210, 158], "formation_energy_eV": {"r²SCAN": -1.18, "HSE06": -1.03, "DD-PBE0": -1.56, "HISS": -1.49, "HSE06, relaxed": -1.07}, "of_which_the_images'_correction_in_r²SCAN_eV": 0.14, "to_add_for_a_free_energy_eV": {"against": "1 bar of Cl₂", "100 °C": 0.35}}], "note_on_the_runs": "A run of rough relaxations has up to four, with the time of all and the steps of the longest.", "run_times": ["rough r²SCAN relaxations of a search, in our DFT code, 13 runs (168 to 169 atoms): 90 to 1,948 s each on 4 vCPUs (AMD EPYC, Intel Xeon).", "relaxations with a learned potential, and not DFT (169 atoms): 6 s on one shared H100.", "r²SCAN relaxation and single point, in our DFT code (169 atoms): 237 s on 8 vCPUs (Intel Xeon).", "single points in HSE06, DD-PBE0, HISS, with the search for lower states, in our DFT code (169 atoms): 46 s on one H100.", "HSE06 relaxation and single point, in our DFT code (169 atoms): 34 s on one H100.", "r²SCAN force constants by finite differences, in our DFT code (169 atoms): 379 s on 8 vCPUs (Intel Xeon).", "the molecule Cl₂ in each method, with its modes, in our DFT code (2 atoms): 507 s on 8 vCPUs (Intel Xeon).", "r²SCAN force constants by finite differences, in our DFT code (168 atoms): 12 s on one H200.", "rough r²SCAN relaxations of a search, in our DFT code (168 atoms): 8 s on one H200.", "r²SCAN relaxation and single point, in our DFT code (168 atoms): 15 s on one H200.", "single points in HSE06, DD-PBE0, HISS, with the search for lower states, in our DFT code (168 atoms): 44 s on one H200.", "HSE06 relaxation and single point, in our DFT code (168 atoms): 25 s on one H200.", "single points in r²SCAN, HSE06, DD-PBE0, HISS, with the search for lower states, in our DFT code (168 atoms): 123 s on one H200.", "single points in HSE06, with the search for lower states, in our DFT code (168 atoms): 35 s on one H200."]}